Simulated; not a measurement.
{"title": "Sb₂(g) → Sb₂*, on Si(111)-2×2 with adatoms", "sort": "adsorption of a growth species", "process": "epitaxy on Si from the vapour, or its doping, pretreatment or contamination", "equation": "Sb₂(g) → Sb₂*", "surface": "Si(111)-2×2 with adatoms: one adatom over a second-layer atom (the T4 site) and one rest atom in each 2×2 unit, as a model of the clean face's larger reconstruction. It is clean. In the equation, * marks a group on the surface.", "molecules": ["diantimony"], "series": [{"series": "adsorption of a growth species, as the reaction changes (crystal: Si; face: (111)-2×2 with adatoms; cover: none)", "what_changes": "the reaction", "here": "Sb₂(g) → Sb₂*"}, {"series": "adsorption of a growth species, as the face changes (reaction: Sb₂(g) → Sb₂*; crystal: Si; cover: none)", "what_changes": "the face", "here": "(111)-2×2 with adatoms"}], "method": {"slab": "The slab has 8 atomic layers, and was built at the bulk's r²SCAN+rVV10 lattice constants. Its lowest two layers are held, as is the underside's ending of H. The top's reconstruction and cover were chosen, and weren't tested against others. For this record DFT relaxed all but the 36 held atoms of the slab's 111 (Si₉₉H₁₂), in a periodic cell of 13.31 by 13.31 Å at 60° (1.54 nm²) that is 27.5 Å high.", "dft": "Plane-wave PAW DFT in our DFT code, with a cutoff of 510 eV (around which the plane waves fade out), a 2×2 mesh of k-points shifted from Γ by 0.5 and 0.5 of a step, Gaussian smearing of 0.02 eV and a dipole correction. Each gas is one molecule in a box, at the same cutoff. Structures were converged on r²SCAN+rVV10's own forces, to 0.03 eV/Å unless a doubt says otherwise, by our optimiser, in which a learned potential only chooses the next point. Each energy is then a single point with a search for lower electronic states, magnetic ones included. The values in HSE06-D3(BJ), rev-vdW-DF2 and RPBE are such single points on r²SCAN+rVV10's structures, and not those methods' own minima or saddles. RPBE has no dispersion term, so can put a state that dispersion binds, as it does a large adsorbed molecule, far too high.", "search": "Where a state's sites or forms were searched, that was done with the potential PET-MAD (PET-MAD-S 1.6, learned from r²SCAN without spin), with D3(BJ) added. DFT relaxed the lowest few, and its lowest is given, passing over any that were seen to have split or swapped atoms. A lower form may exist."}, "known_errors": ["This sort of step hasn't been checked against measurements. Where 17 of our saddles' energies from the gas were set against experiments, mostly for small molecules on silicon and metals, r²SCAN+rVV10 was off by 0.38 eV on average (70% of their mean size), and too low in 16. On the same structures the error was 0.30 eV (55%) in rev-vdW-DF2, 0.28 eV (51%) in RPBE.", "On our structures, mostly of non-metals, VASP's single points repeated 133 of r²SCAN+rVV10's barriers to 0.008 eV on average (1% of their mean size), and 159 reaction energies to 0.012 eV (1%). A finer k-mesh moved such values by under 0.01 eV on average (under 1%), and by 0.17 eV at most.", "Energies are electronic ones, extrapolated to no smearing, with no zero-point, thermal or entropy terms and no spin–orbit coupling. They hold for this slab and coverage, and the slab's size wasn't varied for this case."], "doubts": ["Some of these results are doubtful; see the notes after them."], "values": [{"quantity": "adsorption energy", "definition": "The energy with the molecule in the lowest place that was found, less that of the surface and the molecule apart, so it's negative where it binds. No path from the gas was calculated.", "eV": {"r²SCAN+rVV10": -3.89, "HSE06-D3(BJ)": -4.41, "rev-vdW-DF2": -3.58, "RPBE": -2.88}, "agreement": "The slab's 3 methods with dispersion agree on the sign, and span 0.83 eV, or 21% of r²SCAN+rVV10's value. RPBE, without dispersion, has the same sign as r²SCAN+rVV10."}], "states": {"about": "All of these are r²SCAN+rVV10's, unless a key names another method. An atom's number is its place in the cell, and a bonded neighbour is any atom within about 1.3 times the sum of the covalent radii, which at a saddle can be a mere contact. Bader's charges are left out where their basins were doubtful, and on a slab with covalent bonds between like atoms, where their signs can mislead. Löwdin's are on another scale, and are too positive by the electrons that their orbitals miss, as their mean shows. A slab's gap and edges are those of the whole thin slab at its k-points, surface states and underside included, so they aren't the material's own. Those points omit Γ, so they can overstate even the slab's gap, and serve only to compare states. Where a molecule has no bound empty level, its LUMO is a state of its box. The dipole is the whole cell's, and is positive where its positive end is on top.", "each": [{"state": "the surface", "formula": "Si₉₉H₁₂", "forms_relaxed_by_dft": 1, "loewdin_charges_e": {"mean of all atoms": 0.04}, "gap_eV": {"r²SCAN+rVV10": 0.79, "HSE06-D3(BJ)": 1.11}, "band_edges_from_the_vacuum_eV": {"r²SCAN+rVV10": {"highest_filled": -5.12, "lowest_empty": -4.32}, "HSE06-D3(BJ)": {"highest_filled": -5.24, "lowest_empty": -4.13}}, "dipole_e_Å": -0.23}, {"state": "Sb₂ in the gas", "formula": "Sb₂", "bonded_neighbours_Å": {"Sb1": "Sb2 2.48", "Sb2": "Sb1 2.48"}, "loewdin_charges_e": {"Sb1": 0.05, "Sb2": 0.05, "mean of all atoms": 0.05}, "homo_lumo_gap_eV": {"r²SCAN+rVV10": 2.58, "HSE06-D3(BJ)": 3.0}}, {"state": "Sb₂ on the surface", "formula": "Si₉₉Sb₂H₁₂", "forms_relaxed_by_dft": 6, "bonded_neighbours_Å": {"Sb112": "Si4 2.55, Si110 2.76, Sb113 2.93", "Sb113": "Si2 2.68, Si11 2.81, Sb112 2.93"}, "loewdin_charges_e": {"Sb112": 0.06, "Sb113": 0.12, "mean of all atoms": 0.04}, "gap_eV": {"r²SCAN+rVV10": 0.46, "HSE06-D3(BJ)": 0.72}, "band_edges_from_the_vacuum_eV": {"r²SCAN+rVV10": {"highest_filled": -4.93, "lowest_empty": -4.47}, "HSE06-D3(BJ)": {"highest_filled": -5.05, "lowest_empty": -4.33}}, "dipole_e_Å": -0.27, "positions_Å": "Si2 9.00 -0.02 17.67; Si4 12.28 1.95 17.57; Si11 12.03 -1.71 17.83; Si110 10.46 4.43 19.71; Sb112 11.91 2.10 20.09; Sb113 10.51 -0.46 19.84"}]}, "notes_on_the_results": {"doubts": ["With the molecule on it, the slab's own Si2–Si110, Si4–Si110 and Si16–Si110 parted, so the adsorption energy includes that opening."]}, "run_times": ["relaxations with the learned potential PET-MAD and D3(BJ) (113 atoms): 205 s on 8 vCPUs (AMD EPYC).", "r²SCAN+rVV10 relaxation in our DFT code, with the learned potential PET-MAD choosing the steps, 7 runs (111 to 113 atoms): 67 to 295 s each on 16 vCPUs (AMD EPYC, Intel Xeon).", "r²SCAN+rVV10 single point in our DFT code, with a search for lower electronic states, 7 runs (111 to 113 atoms): 117 to 915 s each on 16 vCPUs (AMD EPYC, AMD EPYC 9755, Intel Xeon).", "rev-vdW-DF2 single point in our DFT code, with a search for lower electronic states, 2 runs (111 to 113 atoms): 154 to 401 s each on 16 vCPUs (Intel Xeon).", "RPBE single point in our DFT code, with a search for lower electronic states, 2 runs (111 to 113 atoms): 75 to 94 s each on 16 vCPUs (AMD EPYC).", "HSE06-D3(BJ) single point in our DFT code, with a search for lower electronic states, 2 runs (111 to 113 atoms): 459 to 887 s each on 16 vCPUs (AMD EPYC, AMD EPYC 9755).", "r²SCAN+rVV10 relaxation of a molecule in our DFT code, with the learned potential PET-MAD choosing the steps (2 atoms): 13 s on 8 vCPUs (AMD EPYC).", "r²SCAN+rVV10 single point of a molecule in our DFT code, with a search for lower electronic states (2 atoms): 21 s on 8 vCPUs (AMD EPYC).", "rev-vdW-DF2 single point of a molecule in our DFT code, with a search for lower electronic states (2 atoms): 13 s on 8 vCPUs (AMD EPYC).", "RPBE single point of a molecule in our DFT code, with a search for lower electronic states (2 atoms): 8 s on 8 vCPUs (AMD EPYC).", "HSE06-D3(BJ) single point of a molecule in our DFT code, with a search for lower electronic states (2 atoms): 14 s on 8 vCPUs (AMD EPYC).", "ωB97M-V single point of a molecule in our DFT code, with a search for lower electronic states (2 atoms): 98 s on 8 vCPUs (AMD EPYC)."]}